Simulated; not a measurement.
{"material": "amorphous Bi₅₄La₂₆Hf₂₀ oxide", "nominal_atomic_percent": {"Bi": 20.77, "Hf": 7.69, "La": 10.0, "O": 61.54}, "how_its_cells_were_made": "The learned potential PET-MAD-S 1.6 cooled 6 melts of about 100 atoms (starting temperature 4300 to 4500 K) at 95 to 98 K/ps, with its pressure corrected to DFT's, to 45% of their starting temperature, and then to 300 K in a few ps. VASP, in r²SCAN+rVV10 without spin, then relaxed each glass's atoms and volume at 0 K. Springs kept the hot anions from pairing. So fast a quench leaves more disorder than a real glass has, and the composition may really crystallise or unmix.", "cell": "Number 2 of 6. One cell's values scatter about the glass's.", "atoms_in_the_cell": {"Bi": 22, "Hf": 8, "La": 10, "O": 64}, "structure": {"method": "A learned potential's quench, last relaxed in r²SCAN+rVV10 by our DFT code.", "cubic_cell_side_angstrom": 12.125, "positions_angstrom": {"Bi": [[10.02, 7.11, 0.48], [4.68, 4.0, 9.0], [10.66, 8.83, 3.69], [7.63, 6.7, 3.43], [10.81, 6.69, 6.31], [4.64, 6.61, 11.62], [2.18, 8.88, 6.93], [10.5, 1.16, 8.55], [4.45, 12.05, 2.21], [11.07, 2.7, 5.52], [1.23, 0.19, 5.16], [9.26, 11.71, 1.74], [3.32, 9.95, 11.63], [0.43, 11.62, 10.76], [8.29, 0.45, 5.15], [0.95, 5.56, 3.74], [8.23, 6.83, 9.43], [6.49, 0.98, 10.86], [1.18, 4.55, 0.11], [4.66, 4.47, 2.81], [1.02, 11.3, 1.99], [1.93, 6.43, 9.35]], "Hf": [[7.29, 11.56, 7.99], [1.35, 8.0, 1.44], [7.71, 4.75, 12.04], [2.16, 4.26, 6.73], [9.88, 2.33, 12.06], [9.1, 10.66, 10.67], [7.87, 8.55, 6.54], [4.79, 10.78, 5.92]], "La": [[5.42, 9.12, 9.08], [5.14, 6.21, 6.12], [7.64, 2.71, 2.62], [10.89, 10.16, 7.3], [7.06, 8.98, 0.91], [5.1, 2.39, 5.65], [7.95, 3.39, 8.09], [2.92, 0.31, 8.33], [4.15, 8.6, 3.17], [11.09, 4.52, 9.54]], "O": [[8.88, 8.45, 2.52], [6.96, 5.03, 10.13], [7.92, 9.93, 9.16], [6.36, 0.13, 6.06], [4.81, 10.8, 3.96], [0.97, 2.86, 5.82], [6.14, 2.29, 9.24], [10.13, 0.23, 11.72], [9.57, 8.11, 7.71], [7.94, 6.58, 0.75], [6.27, 4.32, 1.3], [9.16, 5.37, 8.21], [9.28, 8.86, 11.58], [9.5, 5.68, 10.97], [3.44, 2.76, 7.71], [2.21, 7.11, 3.25], [12.12, 11.15, 3.92], [5.91, 4.2, 7.21], [3.31, 7.7, 0.72], [2.45, 0.23, 3.17], [7.76, 2.44, 11.85], [1.21, 10.79, 6.75], [11.32, 6.73, 4.03], [9.19, 7.61, 5.23], [2.18, 10.86, 9.87], [0.52, 6.12, 1.41], [5.19, 2.52, 3.28], [3.8, 7.58, 9.92], [8.14, 0.24, 9.77], [9.78, 1.61, 1.88], [0.6, 0.92, 9.16], [9.68, 2.63, 9.92], [3.63, 4.31, 5.24], [7.69, 2.5, 5.01], [11.64, 8.79, 1.83], [3.71, 10.22, 7.68], [9.2, 3.99, 1.03], [1.19, 5.82, 5.85], [11.14, 0.7, 6.11], [0.33, 5.92, 10.9], [10.55, 3.07, 7.5], [6.06, 8.22, 11.15], [3.7, 0.35, 6.1], [1.34, 9.33, 11.99], [6.68, 7.34, 7.74], [3.79, 8.78, 5.55], [11.63, 3.26, 11.67], [7.53, 0.32, 2.79], [6.29, 9.87, 6.97], [2.88, 5.17, 10.78], [6.08, 5.07, 4.2], [8.45, 1.05, 7.33], [6.64, 7.84, 5.0], [10.93, 10.6, 9.66], [5.55, 11.67, 9.0], [4.93, 10.1, 1.37], [8.71, 10.49, 6.51], [7.85, 11.16, 0.15], [2.11, 9.62, 2.5], [2.88, 11.76, 0.54], [3.47, 5.65, 7.77], [11.96, 8.44, 6.3], [5.94, 7.39, 2.35], [1.04, 4.61, 8.41]]}}, "density": {"method": "The volume that VASP's r²SCAN+rVV10 gave after the learned potential's quench.", "known_error": "It was 4% from the measured density (root mean square) in 45 oxide glasses and dense films.", "g_per_cm3": 7.86}, "thermal_conductivity": {"method": "Calculated by the harmonic theory of Allen and Feldman, in r²SCAN+rVV10 without spin, by our plane-wave PAW DFT code. That relaxed the cell's atoms again at its volume, to 0.003 eV/Å, and found its force constants by perturbation theory, at 500 eV and Γ. They were interpolated to 4×4×4 wavevectors, with the long-ranged forces of the Born charges. A mode's diffusivity sums its couplings to the others by the heat flux, and we gave that sum's delta function a Gaussian's standard deviation of 0.8 meV, which is four spacings of the lower half of the modes. The modes have Bose–Einstein statistics, and the structure is frozen at every temperature. Anharmonicity, the long free paths of sound waves, any electrons' heat and a film's interfaces are left out.", "known_error": "It usually reads low, and it failed its check on films. For about 55 bulk oxide glasses at room temperature, it gave a median 0.8 of the measured value, and 0.65 to 1.1 for eight in ten. About a quarter of those were measured as diffusivities, which we multiplied by our own heat capacities. For 19 oxide and nitride films the median was 0.8 too, but that range was 0.5 to 1.6, and it predicted the changes between one laboratory's films no better than assuming none. In–Zn and In–Ga–Zn oxides read 0.45 to 0.75, and no oxide of Hf or Zr could be checked. Other temperatures are nearly unchecked, and the cold values can be much lower still, as Si₃N₄'s was at 100 K.", "cautions": ["Some of these results are doubtful; see the notes after them."], "at_300_k_w_per_m_k": 0.535, "along_x_y_and_z_at_300_k_w_per_m_k": [0.547, 0.492, 0.565], "by_temperature_w_per_m_k": {"100 K": 0.287, "150 K": 0.385, "200 K": 0.455, "250 K": 0.502, "300 K": 0.535, "400 K": 0.573, "500 K": 0.594, "600 K": 0.606}, "notes_on_the_results": {"cautions": ["In this cell, the Bragg reflections are near or over our limit for a glass, so there may be some crystalline order.", "In this cell, some interpolated modes away from Γ are imaginary, and are left out."]}}, "dielectric_response": {"method": "Perturbation theory in r²SCAN+rVV10 by our DFT code, on a shifted 2×2×2 mesh, with the ions' part from the harmonic modes at Γ. One soft mode can dominate that part in a cell.", "known_error": "These weren't themselves checked against measurements. In 356 oxide cells both constants were a median 2% above those of a method in VASP, whose static constant erred by about 25% against measured oxides. That one was 1.6 to 1.8 times too high for five of nine films with much La or Zr, and only 0.4 to 0.6 of the four highest measured constants, those of Nb₂O₅, SrTa₂O₆, LaLuO₃ and a bismuth borate.", "electronic_dielectric_constant": 4.66, "static_dielectric_constant": 24.2, "mean_born_charges_e": {"Bi": 3.72, "Hf": 4.91, "La": 4.21, "O": -2.55}}, "run_times": ["r²SCAN+rVV10 relaxation, perturbation theory with a field and Allen–Feldman sums in our DFT code (104 atoms): 1,008 s on 16 vCPUs (AMD EPYC)."]}